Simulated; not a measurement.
{"material": "amorphous La₂O₃", "defect": "As in place of La", "method": "These results are calculated by density functional theory, in the hybrid HSE06 unless a key names another functional. The film is modelled by 6 periodic cells, with no surface, which were chosen from 9 for a low energy and a wide gap. First the learned potential PET-MAD-S 1.6 quenched them from the melt at about 400 K/ps, with springs to keep hot anions from pairing. r²SCAN then aged each by keeping whichever of over 100 local disturbances lowered it, and r²SCAN+rVV10 relaxed it to zero stress. Plain r²SCAN then relaxed its atoms once more. Each site is a random La atom of a cell. The film only relaxes about the defect, and isn't melted or annealed with it, so an impurity that was there during growth may be bonded otherwise. Our plane-wave PAW DFT code relaxed each charge at fixed volume and spin, first in r²SCAN (500 eV) from distorted starts and from the neighbouring charges' structures, and then in HSE06 (450 eV) from the best of those, at Γ. Spin–orbit coupling and zero-point motion are left out. Charged cells have Kumagai and Oba's correction, and vertical levels that of Gake et al., both in our own code, with the film's dielectric constants from perturbation theory in r²SCAN, at Γ in one to three of its cells.", "known_error": "In our tests, mostly on vacancies, H and main-group guests in oxides and nitrides, a site's thermodynamic level in HSE06 moved by 0.05 eV in VASP at the same structures (root mean square), by 0.2 in a cell four times as large, and by 0.2 with 60% more starts, which moved a mean of six sites by 0.1. Most hardly moved, and a few by 1 eV or more. Those starts moved HSE06's vertical levels by 0.4 eV, and formation energies in both HSE06 and r²SCAN by 0.2, apart from two sites in Si₃N₄. Where we compared them, HSE06's gaps of such cells lay from about 1.5 eV under measured ones (SiO₂ and AlN) to about 1 over (Nb₂O₅), so whether a level near an edge is in a real film's gap isn't settled.", "check_against_measurements": "In HSE06, eleven vertical levels in amorphous oxides were 0.9 eV from measured absorption, photoemission and detrapping energies (root mean square), which misses our bar of 0.6, though an absorption also has the attraction that these leave out. The error in a change was 1.2 eV, against 2.1 for predicting none. HSE06's thermodynamic levels in two silicate glasses failed against redox potentials in melts: under 80% of pairs were in order, and changes were worse than predicting none. A melt compensates each charge and these cells don't, and the errors follow the defect's charge, by about 1 eV for each unit.", "definitions": "A level is the Fermi level at which two relaxed charges are equal in energy, whatever barrier lies between them. A vertical level keeps the atoms of its first charge, and has no attraction between electron and hole. Each method's edges are its own highest filled and lowest empty levels of the same cell with nothing added. They can be tail states, and they and the film's own traps can lie on the miscoordinated atoms that a fast quench leaves. U is the level at which a charge gains an electron less that at which it loses one. It is given only at sites where every carrier is on or beside the defect, and the spin on the As changes in both steps with no bond between anions made or broken, so its mean needn't be the difference of the mean levels. A carrier counts as spread if under about half of it lies in a sphere of 15 atoms' volume. So small a cell can't hold a shallow, hydrogen-like state. A state with no unpaired electron is spin-restricted. Each method has its own state of each charge, which is the lowest that it found, except that one with a spread carrier has to be 0.7 eV lower to count, and one with a carrier trapped elsewhere 0.5 eV. Charges that weren't tried can be lower, as the film itself can trap further carriers. A bond is any contact within 0.45 Å of the covalent radii's sum that no third atom bridges at over 80°. Formation energies have the Fermi level at the method's own valence edge, and exchange atoms with black As and double hcp La. They leave out what the glass itself gained, where undoing the defect shows a gain. If the As held all the change, its formal valence would be the charge plus 3. An atom's spin or share is that in its Voronoi cell.", "charges_tried": ["+2", "+1", "0", "−1"], "site": "4 of 6", "place_angstrom": [0.75, 4.05, 10.49], "bonds_of_the_La_that_was_there_in_r2scan": "O at 2.34, O at 2.38, O at 2.46, O at 2.51, O at 2.62, O at 2.68, O at 2.85 Å", "the_host_cells_atoms_by_number_of_bonds_in_r2scan": {"La": {"5": 1, "6": 29, "7": 12}, "O": {"3": 2, "4": 48, "5": 13}}, "structure_before_relaxing_made_from_the_r2scan_host": {"lattice_angstrom": [[11.757, 0.444, 0.135], [0.454, 12.668, -0.64], [0.139, -0.635, 12.331]], "positions_angstrom": {"La1": [8.71, 5.43, 1.19], "La2": [9.55, 11.95, 7.87], "La3": [7.86, 2.36, 2.75], "La4": [1.95, 3.36, 6.98], "La5": [11.93, 8.4, 2.04], "La6": [4.25, 1.99, 0.21], "La7": [7.84, 1.66, 11.31], "La8": [10.74, 0.7, 5.07], "La9": [5.92, 7.7, 11.26], "La10": [7.96, 8.59, 8.49], "La11": [1.58, 0.22, 9.69], "La12": [5.89, 8.88, 5.01], "La13": [4.77, 3.44, 4.09], "La14": [8.48, 4.96, 9.33], "La15": [11.64, 6.86, 7.69], "La16": [9.58, 9.23, 5.08], "La17": [1.77, 1.39, 3.23], "La18": [6.97, 2.6, 7.31], "La19": [8.02, 5.66, 5.15], "La20": [7.64, 12.29, 4.85], "La21": [10.27, 7.35, 11.23], "La22": [2.16, 4.77, 1.53], "La23": [5.25, -0.96, 9.1], "La24": [11.74, 10.65, 10.45], "La25": [5.3, 6.48, 2.18], "La26": [1.14, 10.42, 6.13], "La27": [3.4, 10.69, 11.77], "La28": [4.45, 4.34, 10.56], "La29": [5.99, 12.09, 1.92], "La30": [3.02, 10.23, 2.89], "La31": [3.41, 8.79, 8.27], "La32": [8.03, 10.83, 11.3], "La33": [2.44, 7.03, 4.78], "La34": [10.4, 11.67, 1.53], "La35": [8.1, 8.89, 1.88], "La36": [10.56, 2.59, 7.92], "La37": [-0.41, 4.47, 4.18], "La38": [3.42, 0.09, 6.18], "La39": [2.16, 7.85, -0.99], "La40": [11.33, 1.46, 12.9], "La41": [5.42, 6.02, 7.64], "O42": [1.22, 5.28, 5.9], "O43": [2.26, 9.37, 10.19], "O44": [12.27, 3.6, 2.28], "O45": [11.42, 0.79, 2.72], "O46": [8.13, 8.54, 11.21], "O47": [9.83, 7.42, 1.35], "O48": [8.14, 11.16, 1.25], "O49": [3.04, 2.19, 5.17], "O50": [7.15, 7.37, 3.6], "O51": [9.23, 4.46, 3.45], "O52": [9.61, 6.99, 8.87], "O53": [2.68, 3.68, -0.59], "O54": [0.21, 11.49, 8.22], "O55": [11.57, 2.82, 5.55], "O56": [4.14, 5.89, 12.44], "O57": [7.67, 10.12, 3.98], "O58": [8.8, 4.18, 7.06], "O59": [11.78, 2.26, 10.63], "O60": [3.45, 11.12, 7.32], "O61": [9.78, 4.99, 11.3], "O62": [6.14, 4.03, 8.84], "O63": [3.19, -0.22, 2.12], "O64": [0.87, 6.11, 3.08], "O65": [4.05, 6.95, 9.64], "O66": [11.14, 9.86, 0.01], "O67": [1.39, 9.01, 4.0], "O68": [4.2, 7.62, 6.37], "O69": [7.09, 7.39, 6.56], "O70": [13.69, 14.31, 7.12], "O71": [5.5, 10.52, 0.1], "O72": [5.76, 9.51, 9.17], "O73": [6.49, 4.34, 2.66], "O74": [6.12, 1.35, 4.09], "O75": [7.22, -0.28, 10.12], "O76": [0.99, 5.61, 12.44], "O77": [6.4, 1.03, 0.96], "O78": [5.87, 2.76, 11.55], "O79": [8.88, 1.02, 6.71], "O80": [3.78, -0.25, 10.81], "O81": [12.29, 7.08, 9.96], "O82": [5.61, 0.5, 7.2], "O83": [6.84, 6.63, 9.42], "O84": [1.34, 8.31, 6.98], "O85": [6.98, 7.05, 0.62], "O86": [3.42, 2.74, 2.22], "O87": [8.81, 0.43, 3.86], "O88": [9.71, -0.54, 12.38], "O89": [10.12, 6.95, 5.48], "O90": [10.69, 11.2, 5.74], "O91": [6.01, 4.39, 5.95], "O92": [0.95, -0.69, 11.87], "O93": [3.63, 5.39, 3.43], "O94": [8.66, 2.35, 9.26], "O95": [4.29, 8.31, 3.43], "O96": [7.96, 10.53, 6.83], "O97": [9.0, 3.03, 0.78], "O98": [5.02, 11.23, 4.12], "O99": [2.27, 9.46, 0.83], "O100": [10.22, 9.7, 2.94], "O101": [9.67, 10.15, 9.38], "O102": [11.62, 4.51, 8.41], "O103": [2.73, 4.11, 9.02], "O104": [1.92, 11.98, 4.32], "As105": [0.75, 4.05, 10.49]}}, "gap_in_hse06_ev": 4.81, "gap_in_r2scan_ev": 3.78, "levels": [{"charges": "+2/+1", "above_valence_edge_in_hse06_ev": 3.55, "below_conduction_edge_in_hse06_ev": 1.27, "above_valence_edge_in_r2scan_ev": 2.63}, {"charges": "+1/0", "above_valence_edge_in_hse06_ev": 1.26, "below_conduction_edge_in_hse06_ev": 3.56, "above_valence_edge_in_r2scan_ev": 0.6}, {"charges": "0/−1", "above_valence_edge_in_hse06_ev": 3.95, "below_conduction_edge_in_hse06_ev": 0.86, "above_valence_edge_in_r2scan_ev": 3.01}, {"charges": "+2/0", "above_valence_edge_in_hse06_ev": 2.4, "below_conduction_edge_in_hse06_ev": 2.41, "above_valence_edge_in_r2scan_ev": 1.62}], "vertical_levels": [{"from_charge": "+1", "to_charge": "+2", "above_valence_edge_in_hse06_ev": 1.0, "below_conduction_edge_in_hse06_ev": 3.81}, {"from_charge": "+1", "to_charge": "0", "above_valence_edge_in_hse06_ev": 3.92, "below_conduction_edge_in_hse06_ev": 0.89}, {"from_charge": "0", "to_charge": "+1", "above_valence_edge_in_hse06_ev": -0.1, "below_conduction_edge_in_hse06_ev": 4.91, "notes_on_hse06": ["Here it lies within the valence band."]}, {"from_charge": "−1", "to_charge": "0", "above_valence_edge_in_hse06_ev": 1.52, "below_conduction_edge_in_hse06_ev": 3.29}], "u_by_charge_in_hse06_ev": {"+1": -2.29, "0": 2.69}, "states_in_hse06": [{"charge": "+2", "unpaired_electrons": 0, "lowest_of_the_charges_tried_at_fermi_levels": "below 2.40 eV", "formation_energy_in_r2scan_ev": 1.96, "correction_included_in_hse06_ev": 0.11, "bonds_of_the_added_As": "O at 1.68, O at 1.69, O at 1.69, O at 1.71 Å", "unpaired_electrons_tried_in_either_method": [0], "starts": {"HSE06": 1, "r²SCAN": 13}, "largest_force_ev_per_angstrom": 0.02, "relaxed_positions_of_atoms_that_moved_over_0.15_angstrom": {"La1": [8.24, 5.31, 1.31], "La3": [7.82, 2.22, 2.71], "La4": [2.15, 3.41, 6.74], "La5": [11.4, 7.95, 2.55], "La6": [4.53, 2.21, 0.42], "La7": [7.82, 2.02, 11.13], "La8": [10.88, 0.6, 5.06], "La9": [5.87, 7.97, 11.15], "La10": [7.9, 8.73, 8.42], "La11": [1.92, 1.18, 10.15], "La12": [5.7, 8.77, 4.89], "La13": [4.83, 3.33, 4.22], "La14": [8.36, 5.21, 9.12], "La15": [11.78, 7.0, 8.1], "La16": [9.37, 9.2, 5.19], "La18": [7.13, 2.54, 7.34], "La19": [8.05, 5.77, 5.03], "La20": [7.84, 12.29, 4.85], "La21": [10.19, 7.62, 11.35], "La22": [1.76, 4.5, 1.04], "La23": [5.37, -0.81, 9.05], "La24": [11.91, 10.71, 10.28], "La25": [4.94, 6.32, 2.06], "La27": [3.57, 10.96, 11.62], "La28": [4.41, 4.5, 10.55], "La30": [2.75, 9.94, 2.85], "La31": [3.61, 8.81, 8.33], "La32": [8.11, 11.02, 11.33], "La33": [2.31, 6.85, 5.03], "La34": [10.47, 11.38, 1.64], "La35": [7.84, 8.85, 1.89], "La36": [10.65, 2.9, 7.68], "La37": [-0.46, 4.32, 4.13], "La38": [3.59, -0.21, 5.98], "La39": [2.0, 8.1, -0.81], "La40": [11.17, 1.19, 13.15], "La41": [5.07, 5.57, 7.36], "O42": [0.74, 5.17, 6.17], "O43": [2.42, 9.54, 10.21], "O44": [12.16, 3.35, 2.3], "O45": [11.68, 0.45, 2.74], "O47": [9.45, 7.29, 1.26], "O49": [3.1, 1.93, 5.11], "O50": [6.81, 7.23, 3.43], "O51": [9.1, 4.43, 3.34], "O52": [9.64, 7.18, 8.9], "O53": [2.88, 3.45, -0.86], "O54": [0.19, 11.27, 8.12], "O55": [11.67, 2.74, 5.44], "O56": [3.44, 5.56, 12.64], "O57": [7.47, 10.14, 4.05], "O58": [9.07, 4.52, 6.98], "O59": [11.74, 2.96, 11.42], "O60": [3.8, 10.94, 7.09], "O61": [9.59, 4.83, 11.31], "O62": [6.31, 3.98, 8.86], "O63": [3.46, 0.29, 1.84], "O64": [1.11, 5.73, 3.02], "O65": [3.91, 7.01, 9.99], "O66": [11.5, 9.45, 0.53], "O67": [1.12, 8.77, 4.0], "O68": [4.33, 7.61, 6.45], "O69": [7.62, 7.82, 6.19], "O70": [13.34, 14.88, 7.61], "O71": [5.66, 10.83, -0.12], "O72": [5.78, 9.66, 9.21], "O73": [6.29, 4.28, 2.56], "O74": [6.12, 1.17, 4.08], "O75": [7.32, -0.01, 10.12], "O76": [0.35, 5.19, 11.76], "O77": [6.55, 1.1, 0.99], "O78": [6.02, 3.22, 11.77], "O79": [9.08, 1.16, 6.71], "O80": [3.98, 0.08, 10.79], "O81": [12.1, 8.09, 10.08], "O82": [5.72, 0.54, 7.09], "O83": [6.72, 6.8, 9.17], "O84": [1.47, 8.16, 6.99], "O85": [6.43, 7.12, 0.6], "O86": [3.35, 3.22, 2.23], "O88": [9.94, -0.82, 12.55], "O89": [10.15, 7.02, 4.54], "O91": [6.37, 4.18, 5.87], "O92": [1.01, -0.33, 11.67], "O93": [3.64, 4.9, 5.46], "O94": [8.9, 2.59, 9.18], "O95": [3.93, 7.95, 3.47], "O96": [7.96, 10.77, 6.94], "O98": [4.72, 10.93, 3.76], "O99": [2.96, 9.63, 0.62], "O100": [9.88, 9.55, 3.0], "O101": [9.63, 10.28, 9.48], "O102": [11.4, 4.76, 9.33], "O103": [3.45, 4.31, 8.4], "O104": [1.91, 11.8, 4.48], "As105": [-0.52, 4.06, 10.85]}}, {"charge": "+1", "unpaired_electrons": 1, "carriers": "on or beside the defect", "formation_energy_in_r2scan_ev": 4.59, "correction_included_in_hse06_ev": -0.02, "bonds_of_the_added_As": "O at 1.74, O at 1.75, O at 1.82, O at 1.95 Å", "atoms_with_most_spin": [{"atom": "As105", "spin": 0.35}, {"atom": "O61", "spin": 0.25, "from_the_added_atom_angstrom": 2.0, "bonds": "As at 1.95, La at 2.38, La at 2.51, La at 2.60 Å"}, {"atom": "O59", "spin": 0.22, "from_the_added_atom_angstrom": 1.8, "bonds": "As at 1.82, La at 2.42, La at 2.52, La at 2.67 Å"}], "other_minima": [{"uncorrected_energy_over_this_in_hse06_ev": 0.08, "unpaired_electrons": 1, "carriers": "some trapped elsewhere in the film"}, {"uncorrected_energy_over_this_in_hse06_ev": 0.39, "unpaired_electrons": 1}], "unpaired_electrons_tried_in_either_method": [1], "starts": {"HSE06": 3, "r²SCAN": 32}, "largest_force_ev_per_angstrom": 0.05, "relaxed_positions_of_atoms_that_moved_over_0.15_angstrom": {"La1": [8.09, 5.3, 1.18], "La2": [9.62, 12.15, 7.92], "La3": [7.86, 2.22, 2.69], "La4": [2.23, 3.42, 6.78], "La5": [11.32, 7.87, 2.54], "La6": [4.57, 2.24, 0.48], "La7": [7.76, 2.15, 10.98], "La8": [10.84, 0.58, 5.03], "La9": [5.85, 8.01, 11.15], "La10": [7.89, 8.8, 8.43], "La11": [1.98, 1.22, 10.2], "La12": [5.65, 8.79, 4.92], "La13": [4.83, 3.33, 4.25], "La14": [8.41, 5.3, 9.02], "La15": [11.82, 6.93, 8.19], "La16": [9.33, 9.16, 5.21], "La18": [7.18, 2.53, 7.32], "La19": [7.96, 5.74, 4.9], "La20": [7.82, 12.29, 4.85], "La21": [10.14, 7.53, 11.39], "La22": [1.69, 4.46, 0.96], "La23": [5.36, -0.79, 9.05], "La24": [11.88, 10.7, 10.26], "La25": [4.84, 6.32, 2.09], "La26": [1.01, 10.26, 6.19], "La27": [3.54, 10.98, 11.64], "La28": [4.54, 4.54, 10.63], "La30": [2.69, 9.94, 2.88], "La31": [3.56, 8.84, 8.35], "La32": [8.12, 11.06, 11.34], "La33": [2.25, 6.83, 5.03], "La34": [10.47, 11.33, 1.65], "La35": [7.76, 8.85, 1.93], "La36": [10.74, 2.87, 7.72], "La37": [-0.5, 4.27, 4.13], "La38": [3.53, -0.21, 6.02], "La39": [1.96, 8.1, -0.76], "La40": [11.18, 1.18, 13.12], "La41": [5.09, 5.66, 7.37], "O42": [0.74, 5.12, 6.22], "O43": [2.4, 9.53, 10.23], "O44": [12.13, 3.32, 2.33], "O45": [11.71, 0.41, 2.73], "O47": [9.32, 7.28, 1.31], "O49": [3.09, 1.93, 5.13], "O50": [6.71, 7.26, 3.46], "O51": [9.09, 4.36, 3.32], "O52": [9.65, 7.26, 8.77], "O53": [3.05, 3.49, -0.87], "O54": [0.17, 11.27, 8.11], "O55": [11.68, 2.69, 5.44], "O56": [3.36, 5.57, 12.65], "O57": [7.43, 10.12, 4.08], "O58": [9.07, 4.35, 6.97], "O59": [12.13, 2.95, 11.61], "O60": [3.8, 10.93, 7.11], "O61": [9.23, 5.1, 11.24], "O62": [6.62, 3.67, 9.19], "O63": [3.47, 0.31, 1.85], "O64": [1.06, 5.69, 3.03], "O65": [3.9, 7.02, 10.01], "O66": [11.48, 9.36, 0.59], "O67": [1.06, 8.74, 4.02], "O69": [7.55, 7.79, 6.19], "O70": [13.47, 14.88, 7.61], "O71": [5.64, 10.82, -0.09], "O72": [5.74, 9.67, 9.2], "O73": [6.29, 4.37, 2.72], "O75": [7.24, 0.04, 10.17], "O76": [0.1, 5.14, 11.85], "O77": [6.53, 1.06, 1.06], "O78": [6.09, 3.4, 12.06], "O79": [8.99, 1.11, 6.58], "O80": [3.99, 0.08, 10.84], "O81": [12.07, 8.09, 10.15], "O82": [5.69, 0.56, 7.07], "O83": [6.65, 6.75, 9.08], "O84": [1.42, 8.12, 7.03], "O85": [6.31, 7.19, 0.63], "O86": [3.34, 3.24, 2.24], "O87": [8.95, 0.43, 3.73], "O88": [9.95, -0.87, 12.56], "O89": [10.08, 6.96, 4.54], "O91": [6.35, 4.22, 5.96], "O92": [1.01, -0.37, 11.66], "O93": [3.64, 4.93, 5.46], "O94": [9.16, 2.08, 9.16], "O95": [3.86, 7.95, 3.5], "O96": [7.89, 10.81, 6.98], "O97": [8.9, 3.03, 0.63], "O98": [4.68, 10.95, 3.78], "O99": [2.9, 9.66, 0.65], "O100": [9.84, 9.52, 3.04], "O101": [9.58, 10.37, 9.47], "O102": [11.27, 4.7, 9.44], "O103": [3.64, 4.27, 8.42], "O104": [1.86, 11.77, 4.51], "As105": [-0.74, 3.88, 11.0]}}, {"charge": "0", "unpaired_electrons": 0, "carriers": "on or beside the defect", "lowest_of_the_charges_tried_at_fermi_levels": "above 2.40 eV and below 3.95 eV", "formation_energy_in_r2scan_ev": 5.2, "bonds_of_the_added_As": "O at 1.75, O at 1.78, O at 1.78 Å", "other_minima": [{"uncorrected_energy_over_this_in_hse06_ev": 0.35, "unpaired_electrons": 0}], "unpaired_electrons_tried_in_either_method": [0, 2], "starts": {"HSE06": 3, "r²SCAN": 39}, "largest_force_ev_per_angstrom": 0.007, "relaxed_positions_of_atoms_that_moved_over_0.15_angstrom": {"La1": [8.27, 5.36, 1.21], "La2": [9.66, 12.12, 7.94], "La4": [2.18, 3.46, 6.75], "La5": [11.48, 7.97, 2.53], "La6": [4.41, 2.07, 0.34], "La7": [7.76, 2.24, 11.08], "La9": [5.99, 7.91, 11.13], "La10": [7.99, 8.76, 8.4], "La11": [1.73, 0.14, 9.6], "La12": [5.75, 8.84, 4.84], "La14": [8.28, 5.23, 9.13], "La15": [11.87, 6.85, 8.12], "La16": [9.42, 9.25, 5.11], "La17": [1.78, 1.5, 3.06], "La19": [8.08, 5.81, 4.95], "La21": [10.3, 7.32, 11.41], "La22": [1.67, 4.76, 1.07], "La23": [5.4, -0.75, 9.11], "La25": [4.98, 6.35, 2.06], "La26": [1.09, 10.26, 6.25], "La27": [3.45, 10.84, 11.77], "La28": [4.24, 4.53, 10.35], "La30": [2.77, 10.03, 3.0], "La31": [3.63, 8.79, 8.41], "La32": [8.14, 11.01, 11.32], "La33": [2.33, 6.88, 5.04], "La34": [10.43, 11.51, 1.58], "La35": [7.87, 8.93, 1.81], "La36": [10.56, 2.93, 7.69], "La37": [-0.48, 4.33, 4.15], "La39": [2.02, 8.04, -0.71], "La40": [11.18, 1.26, 12.89], "La41": [5.15, 5.68, 7.2], "O42": [0.77, 5.2, 6.05], "O43": [2.39, 9.52, 10.19], "O44": [12.1, 3.46, 2.11], "O45": [11.55, 0.64, 2.72], "O47": [9.45, 7.32, 1.31], "O49": [3.06, 2.02, 4.97], "O50": [6.83, 7.28, 3.44], "O51": [9.1, 4.33, 3.41], "O52": [9.71, 7.09, 8.92], "O53": [2.03, 3.83, -1.46], "O56": [3.6, 5.49, 12.56], "O57": [7.52, 10.18, 4.01], "O58": [9.21, 4.51, 6.91], "O59": [11.68, 2.22, 10.39], "O61": [8.64, 4.7, 11.29], "O63": [3.38, 0.23, 1.91], "O64": [1.16, 5.75, 3.13], "O65": [3.99, 7.05, 10.06], "O67": [1.15, 8.81, 4.13], "O68": [4.35, 7.76, 6.42], "O69": [7.7, 7.89, 6.16], "O70": [14.29, 14.43, 7.18], "O72": [5.89, 9.73, 9.26], "O73": [6.29, 4.32, 2.43], "O75": [7.32, 0.05, 10.18], "O76": [0.61, 6.01, 12.7], "O78": [5.61, 2.96, 11.43], "O79": [9.05, 1.14, 6.7], "O80": [3.86, -0.06, 10.85], "O81": [12.23, 7.79, 10.14], "O83": [6.71, 6.89, 9.02], "O84": [1.49, 8.13, 7.08], "O85": [6.46, 7.2, 0.66], "O86": [3.29, 3.21, 2.1], "O88": [9.82, -0.66, 12.48], "O89": [10.16, 7.02, 4.46], "O91": [6.41, 4.23, 5.75], "O93": [3.7, 4.94, 5.35], "O94": [8.71, 2.61, 9.02], "O95": [3.95, 8.0, 3.45], "O96": [7.93, 10.88, 6.97], "O97": [8.88, 2.97, 0.72], "O98": [4.75, 11.01, 3.95], "O99": [2.41, 9.75, 0.81], "O100": [9.96, 9.65, 2.94], "O101": [9.64, 10.32, 9.4], "O102": [12.1, 4.44, 8.95], "O103": [3.39, 4.71, 8.22], "O104": [1.82, 11.78, 4.53], "As105": [0.44, 3.43, 10.5]}}, {"charge": "−1", "unpaired_electrons": 1, "carriers": "on or beside the defect", "lowest_of_the_charges_tried_at_fermi_levels": "above 3.95 eV", "formation_energy_in_r2scan_ev": 8.21, "correction_included_in_hse06_ev": 0.15, "bonds_of_the_added_As": "O at 1.76, O at 1.79 Å", "atoms_with_most_spin": [{"atom": "As105", "spin": 0.63}, {"atom": "O59", "spin": 0.11, "from_the_added_atom_angstrom": 1.8, "bonds": "As at 1.76, La at 2.52, La at 2.72, La at 3.04 Å"}], "other_minima": [{"uncorrected_energy_over_this_in_hse06_ev": 0.17, "unpaired_electrons": 1}], "unpaired_electrons_tried_in_either_method": [1], "starts": {"HSE06": 2, "r²SCAN": 29}, "largest_force_ev_per_angstrom": 0.021, "relaxed_positions_of_atoms_that_moved_over_0.15_angstrom": {"La1": [8.28, 5.36, 1.17], "La2": [9.64, 12.07, 7.93], "La4": [2.18, 3.44, 6.75], "La5": [11.5, 7.95, 2.52], "La6": [4.32, 2.12, 0.32], "La7": [7.79, 2.03, 11.12], "La8": [10.81, 0.57, 5.03], "La9": [5.97, 7.83, 11.12], "La10": [7.95, 8.7, 8.38], "La11": [1.72, 0.13, 9.62], "La12": [5.75, 8.82, 4.89], "La14": [8.39, 5.15, 9.15], "La15": [11.76, 6.9, 8.07], "La16": [9.4, 9.21, 5.11], "La17": [1.79, 1.5, 3.1], "La19": [8.02, 5.76, 4.92], "La21": [10.28, 7.23, 11.41], "La22": [1.73, 4.7, 1.03], "La23": [5.37, -0.83, 9.08], "La24": [11.78, 10.5, 10.46], "La25": [4.99, 6.34, 2.1], "La26": [1.08, 10.26, 6.24], "La28": [4.31, 4.38, 10.52], "La30": [2.78, 10.01, 2.99], "La31": [3.59, 8.77, 8.41], "La33": [2.33, 6.85, 5.06], "La34": [10.42, 11.5, 1.56], "La35": [7.87, 8.91, 1.82], "La36": [10.56, 2.84, 7.66], "La37": [-0.48, 4.33, 4.14], "La39": [2.01, 8.0, -0.74], "La40": [11.22, 1.27, 12.89], "La41": [5.11, 5.63, 7.39], "O42": [0.74, 5.16, 6.11], "O43": [2.36, 9.49, 10.2], "O44": [12.12, 3.44, 2.13], "O45": [11.54, 0.63, 2.7], "O47": [9.46, 7.31, 1.37], "O49": [3.05, 2.0, 5.01], "O50": [6.82, 7.3, 3.45], "O51": [9.12, 4.35, 3.39], "O52": [9.64, 7.13, 8.84], "O53": [2.8, 3.49, -0.76], "O55": [11.64, 2.69, 5.44], "O56": [3.63, 5.59, 12.59], "O57": [7.51, 10.16, 4.01], "O58": [9.12, 4.36, 6.87], "O59": [11.71, 2.25, 10.4], "O61": [8.97, 5.02, 11.32], "O63": [3.37, 0.23, 1.9], "O64": [1.17, 5.75, 3.17], "O65": [3.98, 7.03, 9.98], "O67": [1.17, 8.8, 4.12], "O68": [4.36, 7.7, 6.47], "O69": [7.68, 7.86, 6.15], "O70": [14.11, 14.4, 7.16], "O72": [5.84, 9.65, 9.25], "O73": [6.32, 4.36, 2.6], "O75": [7.28, -0.05, 10.17], "O76": [0.61, 5.98, 12.69], "O78": [5.88, 3.04, 11.67], "O79": [9.01, 1.08, 6.68], "O81": [12.2, 7.74, 10.11], "O83": [6.73, 6.8, 9.06], "O84": [1.48, 8.14, 7.06], "O85": [6.48, 7.15, 0.66], "O86": [3.32, 3.22, 2.23], "O88": [9.79, -0.65, 12.45], "O89": [10.16, 7.01, 4.51], "O91": [6.36, 4.27, 5.85], "O93": [3.65, 4.91, 5.47], "O94": [8.75, 2.47, 9.07], "O95": [3.96, 7.98, 3.49], "O96": [7.88, 10.85, 6.95], "O98": [4.75, 11.03, 3.97], "O99": [2.43, 9.71, 0.81], "O100": [9.98, 9.64, 2.95], "O102": [11.34, 4.63, 9.08], "O103": [3.39, 4.48, 8.36], "O104": [1.81, 11.77, 4.49], "As105": [0.48, 3.49, 10.33]}}]}